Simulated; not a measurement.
{"fragment": "CH2CCCHCHC", "formula": "C6H4", "face": "NiSi(111)", "about": "Part of a network of reactions for the thermal atomic layer deposition of NiSi on itself. The slab was cut from the crystal at rev-vdW-DF2's lattice (a = 5.156, b = 3.364, c = 5.600 Å), and is 8.2 Å thick, with its lowest 57% of atoms held and Ni and Si outermost. In rev-vdW-DF2 it had the lowest surface energy, by only 1 to 3%, of 39 endings of 9 low-index faces that aren't polar, each in its smallest cell, at chemical potentials midway between those of the film's equilibria with its two neighbouring solids. In rev-vdW-DF2's tests of this slab with Cl, CO and an adatom, a finer k-mesh than the energies' moved an energy of adsorption by up to 0.01 eV (0.8%), a wider cell (where the site was the same) by 0.009 eV (0.7%), and more held layers by 0.03 eV (2.3%), where the percentages are of those energies' mean size.", "method": "Plane-wave PAW DFT. rev-vdW-DF2 made the structures and vibrations, from starts that learned potentials proposed, and r²SCAN+rVV10, optB88-vdW and RPBE are single points on those structures. optB88-vdW is close kin to rev-vdW-DF2, so their agreement shows little, and RPBE has no dispersion, so it binds large fragments too weakly. A star marks what is adsorbed. Each fragment is alone in its cell on a clean face, where a film that grows is crowded and rough. Energies are electronic, with no zero-point energy unless they say so. The slab is Ni42Si48, with its lowest 51 atoms held, in a cell of 1.16 nm² by 25 Å, with a dipole correction. Its k-mesh is 2×2 shifted for structures and 3×3 shifted for energies, which are extrapolated from a Gaussian smearing of 0.2 eV. Each energy had a search for lower electronic states. rev-vdW-DF2's also tested for a magnet, and the other methods have spin only where it found one. Free molecules and solids were relaxed in rev-vdW-DF2 too, in cells and meshes of their own, and each method has one cutoff for them and the slab. Atoms count as bonded within 1.22 times the sum of their covalent radii plus 0.1 Å, and hollows of different stacking aren't told apart. Wavenumbers are with the slab held still, so by the reduced mass the stretch of a bond to one of its atoms is too low, by up to about half where that atom is much the lighter.", "search": "The learned potential PET-MAD relaxed 112 starts, which were made by docking it at random sites. It then tried 96 changes to the lowest. Another learned potential relaxed 144 more starts. DFT relaxed 5 of the proposed structures.", "known_errors": ["Against 9 binding energies of H, O and small molecules on Ru, Rh and Ir, derived from measurements, the mean absolute error was 0.33 eV (29% of the mean size) in rev-vdW-DF2, 0.49 (43%) in r²SCAN+rVV10, 0.33 (29%) in optB88-vdW and 0.29 (25%) in RPBE. In rev-vdW-DF2, all of them were too strong. RPBE's error is mostly that of NH₃ and two alkanes, which it binds too weakly or not at all. In rev-vdW-DF2, 7 differences between them of over 0.2 eV (0.61 on average) were 25% off, and 100% had the right sign. So rev-vdW-DF2 missed our pass mark (0.2 eV and 25%, with differences under 50% off and 85% right in sign). Trends between faces are barely tested. No measured case had a halogen, a precursor or a large ligand, or was on Mo or a compound.", "A random 75 early fragments were searched again, about three times as hard and from another seed. In rev-vdW-DF2 that found a state over 0.1 eV lower (3% of a mean formation energy) in 6 of them, by at most 0.8 eV. The larger ones among them had had about 50 to 65 starts on PET-MAD, where later ones have 112."], "first_starts_that_became_something_else_on_PET-MAD": {"cyclo[C(CH2)CCHCHC]*": 2, "cyclo[C(CH2)CCCHCH]*": 1, "CH2CCCHCCH*": 1, "cyclo[CCH(CCCH2)CH]*": 1, "others": 1}, "formation_energy_eV": {"reaction": "6 CH4(g) → CH2CCCHCHC* + 10 H2(g)", "rev-vdW-DF2": 7.1, "r²SCAN+rVV10": 7.81, "optB88-vdW": 7.08, "RPBE": 9.03, "range": "1.95 eV, 25% of their mean size (0.73 eV without RPBE)", "signs": "agree"}, "in_rev-vdW-DF2": {"bonded": "C to 1 Ni and 3 Si; C to 1 Ni and 1 Si; C to 1 Si (×2)", "bonds_to_the_slab_Å": {"C1–Si(s)": [1.93, 2.03, 2.04], "C1–Ni(s)": [2.25], "C6–Si(s)": [1.96], "C6–Ni(s)": [2.16], "C7–Si(s)": [1.89], "C8–Si(s)": [2.01]}, "own_bonds_Å": {"C1–C2": 1.46, "C2–C4": 1.36, "C4–C6": 1.46, "C6–C7": 1.41, "C7–C8": 1.47}, "bader_charge_e": -3.4, "bader_charges_e": {"C1": -1.64, "C2": -0.02, "C4": -0.03, "C6": -0.68, "C7": -0.68, "C8": -0.52}, "work_function_eV": {"clean": 4.92, "with_it": 4.42}, "d_band_centre_of_the_bonded_atoms_when_clean_eV": -1.96, "largest_move_of_a_slab_atom_Å": 0.31, "poses_and_their_eV_above_it_on_the_structures_mesh": [["C to 1 Ni and 3 Si; C to 1 Ni and 1 Si; C to 1 Si (×2)", 0.0], ["C to 1 Ni and 3 Si; C to 1 Si (×2)", 0.04], ["C to 3 Si; C to 1 Si; C to 1 Ni and 1 Si; C to 1 Ni", 0.19], ["C to 1 Ni and 2 Si (×2); C to 1 Ni (×2); C to 1 Ni and 1 Si; C to 1 Si", 0.22]], "structure_Å": "C1 0.00 0.00 0.50; C2 -0.27 -0.39 1.89; H3 -0.03 0.29 2.71; C4 -0.80 -1.62 2.13; H5 -0.94 -1.97 3.16; C6 -1.13 -2.54 1.04; C7 -0.62 -3.85 1.07; C8 0.65 -4.13 1.75; H9 0.98 -3.38 2.47; H10 0.80 -5.15 2.12; Si(s) -0.94 -1.44 -0.58; Ni(s) -1.86 0.77 -0.52; Si(s) 0.28 1.73 -0.30; Si(s) 1.77 -0.60 -0.30; Ni(s) -2.94 -2.86 -0.08; Si(s) -1.37 -5.10 -0.14; Si(s) 1.68 -3.97 0.03"}, "run_times": ["a search for a fragment's poses with the learned potential PET-MAD (100 atoms): 1,129 s on 16 vCPUs (AMD EPYC).", "relaxations with a learned potential, and not DFT (100 atoms): 22 s on one shared H100.", "rev-vdW-DF2 relaxation of a slab, 6 runs (90 to 100 atoms): 40 to 172 s each on 16 vCPUs (AMD EPYC).", "rev-vdW-DF2 single point on a slab, with a search for lower electronic states, 4 runs (90 to 100 atoms): 27 to 420 s each on 16 vCPUs (AMD EPYC).", "r²SCAN+rVV10 single point on a slab, with a search for lower electronic states, 2 runs (90 to 100 atoms): 126 to 252 s each on 16 vCPUs (AMD EPYC).", "optB88-vdW single point on a slab, with a search for lower electronic states, 2 runs (90 to 100 atoms): 44 to 98 s each on 16 vCPUs (AMD EPYC).", "RPBE single point on a slab, with a search for lower electronic states, 2 runs (90 to 100 atoms): 29 to 69 s each on 16 vCPUs (AMD EPYC).", "rev-vdW-DF2 force constants of an adsorbate by finite differences in the DFT code, 2 runs (100 atoms): 716 to 730 s each on 16 vCPUs (AMD EPYC)."]}